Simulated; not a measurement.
{"formula": "Sr2Au4In3Bi", "space_group": "P-4m2", "property": "orbital make-up of the electronic states", "method": {"name": "r²SCAN, with Löwdin's projections of the states", "program": "our DFT code", "known_error": "In our tests on 61 crystals, our DFT code and VASP agreed within 0.05 eV on a centre and 1 point on a share nine times in ten, but another choice of orbitals often changes a share by 10 to 60% of itself, and typically moves a centre by 0.1 eV, or by 0.3 for an early metal's d and 0.7 for a metal's p."}, "notes": ["Our DFT code projects the states on free atoms' orbitals, made orthogonal by Löwdin's method, and our own script averages over energy, so counts and shares are approximate.", "A shell's centre is the mean energy of the middle 80% of its filled states, over all its element's atoms, and its marks are the means around their 10% and 90% points. Its count includes its share of the bonds, so a formally empty shell has one too.", "Energies are from the Fermi level, and states are counted down to −12 eV, or −17 for In 5s, In 5p, Bi 6s and Bi 6p. A shell may have gaps between its marks, so its centre is a mean and needn't be a level. Weight in a distant band can pull a mark far out, and the centre too.", "Densities of states are of both spins, and are converged to about 5%, except beside narrow peaks and in dips. Those at the Fermi level are averaged over about 0.1 eV, so beside a steep edge they take in its tail.", "The rest of the states lies in shells that aren't named, such as most elements' outer s, or in no orbital, as between the atoms. Most metals' empty p shells aren't projected on, so their neighbours' counts and shares take in part of that weight.", "The empty d shell of Sr is projected on for the shares, and not for the counts.", "The d shell of Sr is wide enough to take in part of the neighbours' states, so its weight at the Fermi level can be too high.", "These states are calculated without spin–orbit coupling, which would split Au 5d, Bi 6p and In 5p."], "values": {"filled_shells": {"Au 5d": {"electrons_per_atom": 9.7, "centre_eV": -4.75, "lower_mark_eV": -5.6, "upper_mark_eV": -3.7}, "In 5s": {"electrons_per_atom": 1.5, "centre_eV": -5.55, "lower_mark_eV": -7.9, "upper_mark_eV": -1.3}, "In 5p": {"electrons_per_atom": 2.5, "centre_eV": -2.76, "lower_mark_eV": -6.2, "upper_mark_eV": -0.3}, "Bi 6s": {"electrons_per_atom": 1.8, "centre_eV": -11.01, "lower_mark_eV": -12.1, "upper_mark_eV": -3.8}, "Bi 6p": {"electrons_per_atom": 3.5, "centre_eV": -3.19, "lower_mark_eV": -6.5, "upper_mark_eV": -0.7}}, "states_at_the_fermi_level_per_eV_per_atom": 0.45, "mean_states_per_eV_per_atom_in_ranges_from_the_fermi_level": {"−1.5 to 0 eV": 0.41, "−0.3 to 0 eV": 0.48, "0 to 0.3 eV": 0.46, "0 to 1.5 eV": 0.36}, "shares_at_the_fermi_level_percent": {"In 5p": 41, "Sr 4d": 21, "Bi 6p": 9, "Au 5d": 8, "In 5s": 6, "Bi 6s": 2, "the rest": 13}, "states_at_the_fermi_level_per_eV_per_atom_of_its_element": {"Sr 4d": 0.48, "Au 5d": 0.095, "In 5s": 0.09, "In 5p": 0.61, "Bi 6s": 0.072, "Bi 6p": 0.41}}, "structure": {"cell": {"a": 4.76, "c": 11.442}, "sites": [["Sr", "2g", 0, 0.5, 0.2369], ["Au", "1a", 0, 0, 0], ["Au", "1b", 0.5, 0.5, 0], ["Au", "2g", 0, 0.5, 0.6468], ["In", "1c", 0.5, 0.5, 0.5], ["In", "2g", 0, 0.5, 0.8804], ["Bi", "1d", 0, 0, 0.5]], "relaxed_in": "r²SCAN", "starting_structure": "a calculated one from the Alexandria database"}, "ground_state": {"method": "r²SCAN", "program": "our DFT code", "energy_above_hull_meV_per_atom": 77, "magnetic_order": "none"}, "notes_on_the_results": {"notes": ["Within 1.5 eV of the Fermi level the density of states, per eV and atom and averaged over about 0.1 eV, is highest (0.50) at −0.25 eV. Within 1.5 eV of the Fermi level it is lowest (0.27) at +1.15 eV."]}, "run_times": {"this_property": ["Our DFT code, r²SCAN single point with density of states, 2 runs (10 atoms, 192 k-points, 1,176-point k-mesh for the density of states): 41 to 45 s each on 16 vCPUs (AMD EPYC).", "Of these, the runs added for the analysis of the shells (methods run: r²SCAN) used 11 vCPU-minutes.", "Of these, the runs added for the analysis of the Fermi level (methods run: r²SCAN) used 12 vCPU-minutes.", "A calculation may also rest on runs that weren't added for it."]}}